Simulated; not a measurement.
{"material": "amorphous Ti₆₀Ca₄₀", "nominal_atomic_percent": {"Ca": 40.0, "Ti": 60.0}, "how_its_cells_were_made": "The learned potential PET-MAD-S 1.6 cooled 6 melts of about 100 atoms (starting temperature 1600 to 1800 K) at 17 to 20 K/ps, with its pressure corrected to DFT's, to 45% of their starting temperature, and then to 300 K in a few ps. VASP, in r²SCAN at one k-point, without spin, then relaxed each glass's atoms and volume at 0 K. So fast a quench leaves more disorder than a real glass has, and the composition may really crystallise or unmix.", "caution": "Some of these results are doubtful; see the notes after them.", "cell": "Number 6 of 6. One cell's values scatter about the glass's.", "atoms_in_the_cell": {"Ca": 40, "Ti": 60}, "structure": {"method": "A learned potential's quench, relaxed in r²SCAN by VASP.", "cubic_cell_side_angstrom": 13.989, "positions_angstrom": {"Ca": [[13.63, 3.46, 7.25], [3.49, 8.26, 2.09], [2.64, 2.09, 2.13], [11.63, 3.44, 10.74], [6.48, 2.32, 5.8], [1.37, 3.83, 10.63], [2.38, 8.76, 12.63], [5.61, 7.99, 5.89], [9.5, 2.19, 3.67], [8.43, 5.9, 4.55], [4.59, 2.21, 12.83], [4.84, 5.63, 11.25], [10.04, 3.2, 7.31], [4.65, 4.99, 3.88], [9.24, 2.54, 13.87], [13.87, 8.42, 1.85], [6.91, 8.64, 2.45], [4.26, 2.42, 9.05], [2.27, 8.48, 5.44], [11.84, 6.94, 5.01], [3.31, 8.4, 9.15], [6.09, 1.29, 2.2], [8.71, 5.82, 11.9], [13.09, 2.03, 3.79], [10.37, 8.58, 1.45], [6.58, 5.11, 0.9], [6.04, 8.65, 13.08], [13.71, 6.99, 8.51], [10.14, 6.98, 8.63], [6.8, 5.34, 8.08], [7.66, 2.47, 10.39], [9.86, 9.2, 12.0], [3.04, 5.3, 7.32], [2.81, 2.07, 5.69], [6.67, 8.95, 9.54], [13.79, 2.42, 13.81], [2.35, 5.3, 0.22], [11.54, 5.01, 1.49], [0.96, 5.31, 3.83], [12.96, 6.96, 12.2]], "Ti": [[9.41, 10.24, 8.78], [11.19, 0.11, 6.14], [9.64, 11.59, 6.14], [4.1, 11.49, 11.7], [4.23, 11.08, 6.49], [0.77, 13.5, 1.92], [10.93, 13.25, 3.48], [3.5, 12.97, 1.98], [1.48, 11.32, 0.39], [9.26, 11.26, 2.53], [3.54, 13.43, 7.49], [6.47, 11.87, 2.42], [12.41, 12.44, 10.84], [12.79, 11.6, 1.81], [12.63, 11.79, 6.63], [5.39, 13.12, 5.04], [12.55, 0.67, 8.72], [11.76, 0.34, 1.17], [0.03, 0.23, 6.43], [6.66, 10.75, 4.84], [1.23, 11.98, 11.6], [8.36, 13.71, 12.61], [13.0, 10.48, 12.79], [11.23, 0.37, 12.39], [5.2, 11.87, 9.21], [0.48, 9.88, 10.39], [4.18, 10.97, 3.67], [6.26, 0.19, 8.15], [8.78, 0.1, 7.16], [5.75, 13.15, 13.6], [0.16, 0.53, 10.99], [1.36, 0.92, 8.59], [8.39, 9.11, 6.81], [12.07, 10.0, 9.46], [13.39, 12.97, 13.5], [6.98, 11.48, 11.71], [2.52, 13.2, 4.41], [4.39, 11.11, 0.48], [2.85, 13.38, 13.34], [10.66, 12.09, 13.94], [10.81, 12.51, 8.48], [13.57, 12.66, 4.29], [0.42, 9.87, 7.81], [11.43, 10.68, 4.18], [9.19, 9.34, 4.57], [2.62, 11.33, 9.01], [8.81, 13.55, 1.47], [8.21, 13.07, 4.43], [1.43, 11.12, 3.1], [3.1, 13.71, 10.4], [10.06, 0.5, 9.98], [7.06, 11.85, 7.05], [11.22, 9.52, 6.8], [7.9, 11.38, 0.12], [1.41, 11.8, 6.34], [13.64, 9.87, 5.13], [8.02, 12.67, 9.43], [5.87, 13.71, 10.98], [0.25, 12.45, 8.92], [9.89, 12.06, 11.23]]}}, "density": {"method": "The volume that VASP's r²SCAN gave after the learned potential's quench.", "known_error": "Against 31 measured amorphous metals it was 3% high on average, and its root-mean-square error in a change was 9%.", "g_per_cm3": 2.71}, "resistivity": {"method": "Calculated by the Kubo–Greenwood formula, in r²SCAN without spin, by our plane-wave PAW DFT code, at 500 eV on a shifted 3×3×3 mesh. The formula's delta function is broadened to a half-width of 0.1 eV at 1/e of its height. The conductivity is averaged over the axes. The structure is VASP's relaxed one, with no thermal motion, so the temperature enters only by the Fermi function. Spin–orbit coupling, localisation beyond the cell, and a real sample's impurities, voids and surfaces are left out.", "known_error": "It narrowly missed our bar on 93 measured amorphous metals with under 40% of Mn, Fe and Co. It was about 10% low on average, and the root-mean-square error of the logarithm was 26% (32% among films), against 53% for one constant. By a split made afterwards, the 71 that are based on transition metals give 21% against 28%, with 83% of clearly different pairs in the right order, where our bar is 85%. All ten that measure over 300 µΩ cm came out at 0.4 to 0.7 of that. Only one of the 93 held nitrogen, and none was a boride or phosphide of an early transition metal.", "at_300_k_microohm_cm": 177.0, "at_other_broadenings_microohm_cm": {"0.05 eV": 184.0, "0.2 eV": 179.0, "0.4 eV": 192.0}, "notes_on_the_results": {"cautions": ["Among the checked alloys that were calculated at 100 to 200 µΩ cm, one constant did as well as this method (22%), so a small difference from another such alloy may not be real."]}}, "density_of_states": {"method": "Our sums over the same levels, in r²SCAN without spin, by our plane-wave PAW DFT code, each broadened by exp(−x²/s²) with s = 0.15 eV, and counting both spins.", "known_error": "It wasn't checked against measurements. A measured Sommerfeld coefficient is larger than the bare one, by the electrons' coupling to vibrations and spins.", "at_the_fermi_level_per_ev_and_atom": 1.2}, "notes_on_the_results": {"caution": ["Some or all of this alloy's cells have partly unmixed, into domains about as wide as a cell. So the values can depend on the cell's size, and needn't be a uniform glass's."]}, "run_times": ["r²SCAN ground state and Kubo–Greenwood sums in our DFT code (100 atoms): 574 s on 16 vCPUs (AMD EPYC)."]}